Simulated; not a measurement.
{"formula": "InZr4Se8", "space_group": "R-3m", "property": "Bader charges", "method": {"name": "r²SCAN+rVV10, with Bader's analysis of the density", "program": "our DFT code", "known_error": "In our tests on over 100 crystals, our DFT code's and VASP's mean charges of an element differed by 0.01 e in the median, and by about 0.3 e at most, in perchlorates, where our DFT code's match a calculation with all the electrons."}, "notes": ["A Bader charge is not an oxidation state: in a salt it's usually smaller, and in an alloy it also counts how the atoms share the space.", "Our own script averages the atoms' charges, and gives any maximum of the density on a bond between two like atoms of a non-metal or metalloid to those atoms.", "Electrons between the atoms, as in an electride, count as an atom's unless the density has a maximum there."], "values": {"mean_charges_e": {"In": 0.85, "Zr": 1.95, "Se": -1.08}, "mean_basin_volumes_Å3": {"In": 24.6, "Zr": 13.6, "Se": 34.2}}, "structure": {"cell": {"a": 7.527, "c": 21.907}, "sites": [["In", "3a", 0, 0, 0], ["Zr", "3b", 0, 0, 0.5], ["Zr", "9d", 0.5, 0, 0.5], ["Se", "6c", 0, 0, 0.2392], ["Se", "18h", 0.166, 0.834, 0.5737]], "relaxed_in": "r²SCAN+rVV10", "starting_structure": "a calculated one from the Alexandria database"}, "ground_state": {"method": "r²SCAN+rVV10", "program": "our DFT code", "energy_above_hull_meV_per_atom": 21, "magnetic_order": "none"}, "run_times": {"this_property": ["Our DFT code, r²SCAN+rVV10 single point with Bader charges (13 atoms, 320 k-points): 18 s on 16 vCPUs (AMD EPYC)."]}}